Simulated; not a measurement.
{"formula": "ScVNi2Sn2", "space_group": "Pmn2_1", "property": "spin–orbit splittings at the band edges", "method": {"name": "r²SCAN with spin–orbit coupling", "program": "dft", "known_error": "In our tests on 11 semiconductors with no atom heavier than tellurium, r²SCAN's split-off energies were typically 5% under the measured ones (in Carrier and Wei, arXiv:cond-mat/0403409), while its gaps are usually too narrow, and its spin splittings have had only one test against measurement (Sakano et al., arXiv:1205.3005)."}, "notes": ["The bands, and so the gap, were made self-consistent with spin–orbit coupling, with no atom moved.", "Coordinates of k are in the reciprocal axes of the conventional cell.", "The remaining notes are on the crystal's structure and ground state.", "In an intermetallic compound, boride, carbide or silicide of a transition metal, the gap in r²SCAN can be too wide as well as too narrow."], "values": {"r²SCAN_gap_without_the_coupling_eV": 0.42, "r²SCAN_gap_with_the_coupling_eV": 0.42, "valence_top_at": "zone-boundary point k = (0, 0.5, 0)", "conduction_bottom_at": "zone-boundary point k = (0.5, 0, 0)", "valence_spin_splitting_meV": 0, "valence_spin_splitting_coefficient_α_eV_Å": 0.11, "conduction_spin_splitting_meV": 0, "conduction_spin_splitting_coefficient_α_eV_Å": 0.11}, "structure": {"cell": {"a": 4.204, "b": 8.392, "c": 5.965}, "sites": [["Sc", "2a", 0, 0.1224, 0], ["V", "2a", 0, 0.6257, 0.0203], ["Ni", "2a", 0, 0.3881, 0.2725], ["Ni", "2a", 0, 0.8558, 0.2431], ["Sn", "2a", 0, 0.1304, 0.4968], ["Sn", "2a", 0, 0.6214, 0.5264]], "relaxed_in": "r²SCAN", "starting_structure": "a calculated one from the Open Quantum Materials Database"}, "ground_state": {"method": "r²SCAN", "program": "dft", "energy_above_hull_meV_per_atom": 0, "magnetic_order": "none"}, "notes_on_the_results": {"notes": ["Without the coupling, neither edge is a threefold level that lies clear of the other bands, so no split-off energy is given.", "Spins at the valence edge: the band's two branches lie within 1 meV of each other. Near the zone-boundary point k = (0, 0.5, 0) they part by 2αk, with a linear coefficient α of 0.11 eV Å along [1 0 0] and next to nothing across it. The spins keep mostly to one axis, along [0 1 0]. Their component along it makes up 98% of their squared length, with each direction of k weighted by its splitting squared. Rashba's pattern makes up 36% of the spins' squared length, with the same weights.", "Spins at the conduction edge: the band's two branches lie within 1 meV of each other. Near the zone-boundary point k = (0.5, 0, 0) they part by 2αk, with a linear coefficient α of 0.11 eV Å along [0 0 1], 0.09 along [1 0 0], and next to nothing at right angles to both. The spins keep mostly to one axis, along [0 1 0]. Their component along it makes up 100% of their squared length, with each direction of k weighted by its splitting squared. But the spin–orbit field that splits the branches keeps less to one axis than the spins do, since they follow it more fully along some axes than along others. The field's share, which is the largest α² over the sum of α² along α's three principal axes, is 63%, and counts as the overall share. Rashba's pattern makes up 50% of the spins' squared length, with the same weights."]}, "run_times": {"this_property": ["r²SCAN+SOC single point with band energies (12 atoms, 80 k-points, with a search for the band edges over many further k-points): 73 s on 16 vCPUs (AMD EPYC)."]}}